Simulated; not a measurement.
{"formula": "Rb2CoI4", "space_group": "P2_1/m", "property": "refractive index and optical absorption", "method": {"name": "r²SCAN+U+rVV10 by independent particles, moved to HSE06's gap, without excitons, local fields, phonons or spin–orbit coupling", "program": "dft", "known_error": "We have no test on magnets, and in our tests on 54 other crystals with direct gaps over 1.2 eV, it missed the refractive index measured below the gap by 3% on average."}, "notes": ["In a magnet one shift for all transitions is crude, and those within an ion's own shell, which colour many such crystals, are missing. If p, d or f levels of I form a band edge, spin–orbit coupling mixes them, which can brighten a weak or forbidden transition, though not one that parity forbids, and can shrink the spread between polarisations.", "Spin–orbit coupling, which is left out, narrows the band gap by an estimated 0.17 eV, and may move the onsets by as much.", "The onsets share the error of HSE06's gap. In our tests on 44 magnetic insulators of 3d metals, HSE06 missed the measured gap, mostly an edge of absorption, by 0.7 eV on average, and was usually too wide.", "The remaining notes are on the crystal's structure and ground state.", "In our tests on five chlorides and bromides, the gap in r²SCAN with a U was up to 1.5 eV too narrow.", "With spin–orbit coupling a gap in r²SCAN+U+rVV10 is usually too narrow, so it needn't be nearer the real one than the gap without.", "r²SCAN+U+rVV10 can choose the wrong magnetic order, or give one to a crystal that really has none."], "caution": "The crystal's structure or ground state is in some doubt; see the notes after the results.", "values": {"refractive_index_at_long_wavelengths": 1.84, "electronic_permittivity": 3.4, "refractive_index_at_589_nm": 1.9, "refractive_index_at_589_nm_by_polarisation": {"at 48° from a": 1.89, "at 28° from c": 1.9, "nearly perpendicular to the ac plane": 1.91}, "birefringence_at_long_wavelengths": 0.007, "birefringence_at_589_nm": 0.013, "abbe_number": 19, "onset_of_direct_absorption_at_1_per_μm_eV": 3.49, "onset_above_band_gap_eV": 0.11, "onset_of_direct_absorption_at_10_per_μm_eV": 3.79, "direct_absorption_at_589_nm_per_μm": 0, "efficiency_of_an_ideal_solar_cell_0.5_μm_thick_by_direct_absorption_percent": 1.3}, "structure": {"cell": {"a": 7.582, "b": 8.03, "c": 10.288, "beta": 109.76}, "sites": [["Rb", "2e", 0.1972, 0.25, 0.0377], ["Rb", "2e", 0.2972, 0.25, 0.5866], ["Co", "2e", 0.8014, 0.25, 0.2146], ["I", "2e", 0.5804, 0.25, 0.3607], ["I", "2e", 0.631, 0.25, 0.9459], ["I", "4f", 0.0242, 0.5056, 0.2792]], "relaxed_in": "r²SCAN+U+rVV10 (U = 2.3 eV on Co)", "starting_structure": "a measured one from the Crystallography Open Database"}, "ground_state": {"method": "r²SCAN+U+rVV10", "program": "dft", "energy_above_hull_meV_per_atom": 0, "magnetic_order": "antiferromagnetic"}, "notes_on_the_results": {"notes": ["Every transition is moved up by 0.83 eV, which makes the least direct gap 3.44 eV, as in HSE06. The band gap in HSE06 is 3.38 eV, and without phonons nothing is absorbed between the two.", "The transition across r²SCAN+U+rVV10's least direct gap is forbidden or nearly so: its Kane energy 2|p|²/m is under 0.01 eV. The first transition at that point whose mean Kane energy is 1 eV or more lies 1.58 eV higher.", "Some polarisation reaches 1 per μm at 3.48 eV, and at 3.57 eV all of them do, a spread of 0.09 eV. The first polarisation lies at 12° from b and the last along c, 87° apart.", "Up to 10 eV, the mean ε₂, smoothed, has peaks of 1.6 at 4.0 eV and 6.3 at 8.0 eV.", "The remaining notes are on the crystal's structure and ground state.", "The ground state's band edges weren't searched for again with spin–orbit coupling, so its gap with that may be too wide."]}, "run_times": {"this_property": ["HSE06 single point with band energies (28 atoms, 5 k-points, bands at 7 k-points, spin-polarised): 2.0 min on 32 vCPUs (AMD EPYC).", "r²SCAN+U+rVV10 single point with independent-particle optics (28 atoms, 36 k-points, 214 empty bands, spin-polarised): 82 min on 32 vCPUs (AMD EPYC).", "r²SCAN+U+rVV10 single point with independent-particle optics (28 atoms, 36 k-points, 1 k-point for the optics, 94 empty bands, spin-polarised): 3.6 min on 16 vCPUs (AMD EPYC).", "Together these used 46 vCPU-hours."]}}